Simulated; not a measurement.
{"formula": "ZnBi", "space_group": "P6_3/mmc", "property": "Bader charges", "method": {"name": "r²SCAN+rVV10, with Bader's analysis of the density", "program": "our DFT code", "known_error": "In our tests on over 100 crystals, our DFT code's and VASP's mean charges of an element differed by 0.01 e in the median, and by about 0.3 e at most, in perchlorates, where our DFT code's match a calculation with all the electrons."}, "notes": ["A Bader charge is not an oxidation state: in a salt it's usually smaller, and in an alloy it also counts how the atoms share the space.", "Our own script averages the atoms' charges, and gives any maximum of the density on a bond between two like atoms of a non-metal or metalloid to those atoms.", "Electrons between the atoms, as in an electride, count as an atom's unless the density has a maximum there.", "The values leave out spin–orbit coupling."], "caution": "The crystal's structure or ground state is in some doubt; see the notes after the results.", "structure": {"cell": {"a": 4.627, "c": 5.171}, "sites": [["Zn", "2a", 0, 0, 0], ["Bi", "2c", "1/3", "2/3", 0.25]], "relaxed_in": "r²SCAN+rVV10", "starting_structure": "a calculated one from the Alexandria database"}, "values": {"mean_charges_e": {"Zn": 0.09, "Bi": -0.09}, "mean_basin_volumes_Å3": {"Zn": 16.6, "Bi": 31.4}}, "ground_state": {"method": "r²SCAN+rVV10", "program": "our DFT code", "energy_above_hull_meV_per_atom": 127, "magnetic_order": "none"}, "notes_on_the_results": {"notes": ["The remaining notes are on the crystal's structure and ground state.", "Another structure of this formula, one from the Materials Project in space group Pbca, lies 24 meV per atom below the crystal."]}, "run_times": {"this_property": ["Our DFT code, r²SCAN+rVV10 single point with Bader charges (4 atoms, 2,925 k-points): 29 s on 4 vCPUs (Intel Xeon)."]}}